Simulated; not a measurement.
{"formula": "V3Cu", "space_group": "Cmmm", "property": "electron–phonon coupling and superconductivity", "method": {"name": "Harmonic phonons and their coupling to the electrons by linear response in r²SCAN, without spin–orbit coupling, and then the isotropic Eliashberg equations, with an assumed μ* of 0.13, the conventional value (arXiv:cond-mat/9604124), which we take at the phonons' root mean square energy", "program": "dft", "known_error": "In our tests on 39 superconductors it gave 0.3 to 5.5 times the measured transition temperature, and typically 1.3 times, on 20 its λ was typically 1.5 times the value inferred from experiment, and a few metals that hardly superconduct, or don't, got transitions of up to 12 K."}, "notes": ["The mesh of phonons stands for a supercell 12 Å wide. The electrons' smearing of 0.4 eV, with which the phonons were calculated, can hide a weak charge-density wave. For the sums over the Fermi surface, the phonons and their coupling were interpolated onto a much denser mesh.", "Spin fluctuations are left out, and if they are strong here they would lower the transition, or remove it.", "In our test, V and two compounds of Ni got three to five times their measured transitions, and other crystals that are rich in V, Cr or Ni may too.", "Our own script gets the gap at 0 K, which is Δ and not 2Δ, from the isotropic transition by Mitrović's fit, the coherence length from that gap, and the penetration depth from λ and the plasma energy, as means over directions for a crystal without defects."], "caution": "The crystal's structure or ground state is in some doubt; see the notes after the results.", "values": {"electron_phonon_coupling_lambda": 0.63, "lambda_by_the_element_that_moves": {"V": 0.48, "Cu": 0.15}, "three_lowest_branches_share_of_lambda_percent": 35, "most_strongly_coupled_share_of_the_zone_that_gives_half_of_lambda_percent": 40, "superconducting_temperature_K": 4.3, "superconducting_temperature_at_other_mu_star_K": {"0.10": 6.2, "0.16": 2.7}, "superconducting_temperature_anisotropic_K": 4.7, "superconducting_temperature_by_mcmillans_formula_K": 4.7, "superconducting_temperature_by_allen_and_dynes_formula_K": 4.8, "superconducting_gap_meV": 0.66, "gap_spread_percent": 55, "london_penetration_depth_nm": 48, "coherence_length_nm": 78, "sommerfeld_coefficient_with_phonon_enhancement_mJ_per_K2_per_mol_of_formula_units": 13, "states_of_both_spins_at_fermi_level_per_eV_per_atom": 0.87, "plasma_energy_eV": 5.3, "root_mean_square_fermi_speed_1e6_m_per_s": 0.39, "coupling_weighted_logarithmic_mean_phonon_energy_meV": 22, "coupling_weighted_root_mean_square_phonon_energy_meV": 25, "lambda_times_mean_square_phonon_energy_meV2": 400, "phonon_energy_below_which_half_of_lambda_lies_meV": 25, "highest_phonon_energy_meV": 42}, "structure": {"cell": {"a": 3.086, "b": 3.894, "c": 8.494}, "sites": [["V", "2a", 0, 0, 0], ["V", "4l", 0, 0.5, 0.2519], ["Cu", "2d", 0, 0, 0.5]], "relaxed_in": "r²SCAN", "starting_structure": "a calculated one from the Alexandria database"}, "ground_state": {"method": "r²SCAN", "program": "dft", "energy_above_hull_meV_per_atom": 8, "magnetic_order": "none"}, "notes_on_the_results": {"notes": ["The anisotropic transition temperature is from equations that let the gap vary over the Fermi surface, and follow the density of states away from the Fermi level. At a quarter of that temperature, the middle 90% of the states at the Fermi level have gaps of 0.51 to 0.89 meV, a spread of 55% of their mean.", "With an eighth of the points on the mesh for the Fermi surface, λ comes out within 1%, and the transition within 0.1 K. The full mesh's density of states is within 3% of the converged one. The phonons' own mesh wasn't refined. At q = (0, 0, 0.5), q = (0, 1, 0.5) and q = (0.5, 0.5, 0.5) in the reciprocal axes of the cell that is given, where a distortion would double the primitive cell, the phonons are merely interpolated, so an instability there could be missed.", "The remaining notes are on the crystal's structure and ground state.", "Learned potentials relaxed some other structures of this formula and put them higher, and DFT didn't calculate them, so one may still be lower."]}, "run_times": {"this_property": ["r²SCAN single point (4 atoms, 200 k-points): 3 s on 4 vCPUs (AMD EPYC).", "r²SCAN relaxation (4 atoms, 800 k-points, 6 steps): 7 s on 4 vCPUs (AMD EPYC).", "r²SCAN relaxation (4 atoms, 4,232 k-points, 5 steps): 19 s on 16 vCPUs (Intel Xeon).", "r²SCAN DFPT electron–phonon coupling with its ground state, Boltzmann resistivity and Eliashberg equations (4 atoms, 864 k-points, 32-point q-mesh, 16,384-point fine k- and q-mesh): 19 min on 60 vCPUs (Intel Xeon).", "Together these used 19 vCPU-hours."]}}